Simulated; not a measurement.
{"formula": "Na3O(OH)", "space_group": "Ima2", "property": "band gap", "method": {"name": "HSE06, without phonons or spin–orbit coupling, but for the values that name the coupling", "program": "dft", "known_error": "In our tests on 150 semiconductors to which it gave 1 to 4 eV, HSE06 missed the measured gap by 0.3 eV on average, and was up to about 1 eV too narrow in ionic ones."}, "notes": ["Coordinates of k are in the reciprocal axes of the conventional cell."], "values": {"band_gap_eV": 2.75, "gap_type": "indirect", "valence_top_at": "zone-boundary point k = (0, 0, 1)", "conduction_bottom_at": "Γ", "least_direct_gap_eV": 2.8, "least_direct_gap_at": "Γ", "band_gap_with_spin_orbit_eV": 2.75}, "structure": {"cell": {"a": 5.825, "b": 5.538, "c": 10.281}, "sites": [["Na", "4a", 0, 0, 0], ["Na", "4a", 0, 0, 0.2632], ["Na", "4a", 0, 0, 0.5617], ["O", "4b", 0.25, 0.2115, 0.1288], ["O", "4b", 0.25, 0.7192, 0.9018], ["H", "4b", 0.25, 0.6637, 0.3318]], "relaxed_in": "r²SCAN", "starting_structure": "a calculated one from the Alexandria database"}, "ground_state": {"method": "r²SCAN", "program": "dft", "energy_above_hull_meV_per_atom": 60, "band_gap_eV": 1.86, "magnetic_order": "none"}, "notes_on_the_results": {"notes": ["Spin–orbit coupling doesn't change the gap in r²SCAN on this structure, and so is taken not to change HSE06's."]}, "run_times": {"this_property": ["HSE06 single point with band energies (12 atoms, 4×4×4 k-mesh, bands at 1 k-point): 9 s on 16 vCPUs (AMD EPYC).", "r²SCAN+SOC single point with band energies (12 atoms, 72 k-points, with a search for the band edges over many further k-points): 30 s on 16 vCPUs (Intel Xeon).", "Together these used 10 vCPU-minutes.", "Of these, the runs added for a study of the band edges with spin–orbit coupling (methods run: r²SCAN+SOC) used 8.0 vCPU-minutes.", "A calculation may also rest on runs that weren't added for it."]}}